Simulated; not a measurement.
{"formula": "CaHgSn", "space_group": "P6_3/mmc", "property": "electric field gradients and quadrupole couplings", "method": {"name": "r²SCAN", "program": "dft", "known_error": "These runs use's own PAW data, which differ from the ground state's."}, "notes": ["The gradients are for atoms at rest. Vzz is the tensor's principal value of largest size. A coupling is the size of eQVzz/h, for the isotope's tabulated quadrupole moment Q (Stone, IAEA, INDC(NDS)-0833, 2021).", "Spin–orbit coupling is left out, which can move the gradients at and beside Hg and Sn. In our tests it moved some heavy elements' by next to nothing, and Bi's in Bi₂Se₃ by over half.", "We haven't compared a gradient at Hg with measurement, so the known error doesn't cover it.", "The remaining notes are on the crystal's structure and ground state.", "A real form can lie above another if it is made at high pressure or temperature. DFT can also misrank two forms, as r²SCAN puts rutile above anatase, and hcp Co above bcc."], "caution": "Some of these results are doubtful; see the notes after them.", "structure": {"cell": {"a": 4.793, "c": 8.299}, "sites": [["Ca", "2a", 0, 0, 0], ["Hg", "2c", "1/3", "2/3", 0.25], ["Sn", "2d", "1/3", "2/3", 0.75]], "relaxed_in": "r²SCAN", "starting_structure": "a calculated one from the Materials Project"}, "values": {"sites": {"Ca": {"Vzz_1e21_V_per_m2": 0.46, "asymmetry": 0.0, "isotope": "43Ca", "quadrupole_coupling_size_MHz": 0.453, "highest_NQR_line_MHz": 0.097}, "Hg": {"Vzz_1e21_V_per_m2": 36.8, "asymmetry": 0.0, "Vzz_axis": "along c", "isotope": "201Hg", "quadrupole_coupling_size_MHz": 344, "highest_NQR_line_MHz": 172}, "Sn": {"Vzz_1e21_V_per_m2": -14.6, "asymmetry": 0.0}}}, "ground_state": {"method": "r²SCAN", "program": "dft", "energy_above_hull_meV_per_atom": 75, "magnetic_order": "none"}, "notes_on_the_results": {"notes": ["At Ca and Sn, a coarser mesh of k-points may change the gradient by up to a quarter, or by 0.04 × 10²¹ V/m² where it is small.", "The remaining notes are on the crystal's structure and ground state.", "The crystal lies 75 meV per atom above another structure of this formula, one from the Materials Project in space group P6_3mc."]}, "run_times": {"this_property": ["r²SCAN single point with electric field gradients (6 atoms, 2,890 k-points): 96 s on 4 vCPUs (Intel Xeon).", "r²SCAN single point with electric field gradients on a coarser k-mesh as a check (6 atoms, 1,352 k-points): 60 s on 4 vCPUs (Intel Xeon).", "Together these used 10 vCPU-minutes."]}}